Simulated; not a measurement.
{"formula": "ZrS3", "space_group": "P2_1/m", "property": "Seebeck coefficient against doping and temperature", "of": {"carriers": "holes"}, "method": {"name": "Boltzmann equation at a constant relaxation time, on HSE06's bands with spin–orbit coupling, as our own script fitted them to its levels and r²SCAN's", "program": "The DFT code and BoltzTraP2 26.3.1", "known_error": "In our only tests with gaps over 1 eV in r²SCAN, on three oxides and TiCoSb, whose gaps reach 2.2 eV, it fell short of all 14 measured coefficients, typically by a third."}, "notes": ["BoltzTraP2 interpolated the bands from 397 k-points that symmetry leaves distinct, and misses further points near the edges by about 1 meV.", "Each mass is that of one parabolic band with as many holes and the same conductivity or Seebeck coefficient.", "The values without an axis are for grains of all orientations side by side. In so low a symmetry the axes are the conductivity's principal ones, which are found anew at each doping and temperature.", "While one sign of carrier conducts, the coefficient depends on how the relaxation time changes with energy, and not on its length. The second set of values has scattering in proportion to the density of states, which in doped crystals missed measurements by more, nearly always falling short, and sometimes had the wrong sign.", "Doping only moves the Fermi level in the static crystal's bands, which is crude at 10²¹ per cm³. Phonon drag and polarons are left out, and whether the crystal can be so doped or so heated isn't calculated.", "The remaining notes are on the crystal's structure and ground state.", "The gap in r²SCAN+rVV10 is typically 20 to 30% too narrow, by our tests."], "caution": "Some of these results are doubtful; see the notes after them.", "values": {"net_doping_per_cm3": [1e+18, 1e+19, 1e+20, 1e+21], "seebeck_coefficient_microvolt_per_K": {"300 K": [594, 397, 210, 70], "600 K": [694, 496, 301, 128], "900 K": [750, 552, 356, 172]}, "seebeck_coefficient_with_scattering_by_density_of_states_microvolt_per_K": {"300 K": [515, 319, 138, 35], "600 K": [623, 425, 233, 78], "900 K": [685, 487, 291, 116]}, "seebeck_coefficient_by_axis_microvolt_per_K": {"best conducting": {"300 K": [595, 398, 211, 72], "600 K": [697, 499, 304, 132], "900 K": [755, 557, 360, 177]}, "second": {"300 K": [597, 400, 208, 47], "600 K": [671, 472, 276, 90], "900 K": [716, 518, 320, 133]}, "third": {"300 K": [582, 386, 205, 101], "600 K": [713, 515, 322, 153], "900 K": [766, 568, 371, 179]}}, "conductivity_over_relaxation_time_1e18_per_ohm_m_s": {"300 K": [0.034, 0.34, 3.2, 22], "600 K": [0.026, 0.25, 2.5, 20], "900 K": [0.021, 0.21, 2.0, 18]}, "conductivity_over_relaxation_time_by_axis_1e18_per_ohm_m_s": {"best conducting": {"300 K": [0.077, 0.76, 7.2, 52], "600 K": [0.058, 0.58, 5.7, 47], "900 K": [0.048, 0.48, 4.8, 42]}, "second": {"300 K": [0.018, 0.18, 1.7, 11], "600 K": [0.012, 0.12, 1.2, 8.4], "900 K": [0.0088, 0.088, 0.86, 6.6]}, "third": {"300 K": [0.0073, 0.073, 0.66, 5.0], "600 K": [0.0057, 0.057, 0.56, 5.2], "900 K": [0.0051, 0.051, 0.51, 4.8]}}, "fermi_level_below_the_valence_band_top_eV": {"300 K": [-0.11, -0.05, 0.02, 0.13], "600 K": [-0.29, -0.17, -0.05, 0.11], "900 K": [-0.5, -0.32, -0.14, 0.07]}, "conductivity_mass_in_electron_masses": {"300 K": [0.83, 0.83, 0.88, 1.3], "600 K": [1.1, 1.1, 1.1, 1.4], "900 K": [1.4, 1.4, 1.4, 1.6]}, "seebeck_mass_in_electron_masses": {"300 K": [2.2, 2.2, 2.3, 2.4], "600 K": [2.4, 2.4, 2.4, 2.5], "900 K": [2.4, 2.4, 2.4, 2.5]}, "highest_power_factor_over_relaxation_time_1e10_W_per_m_K2_s": {"300 K": 16, "600 K": 35, "900 K": 53}, "doping_at_that_power_factor_per_cm3": {"300 K": 2e+20, "600 K": 6e+20, "900 K": 1e+21}, "seebeck_coefficient_at_that_power_factor_microvolt_per_K": {"300 K": 152, "600 K": 159, "900 K": 172}, "gap_of_these_bands_eV": 1.97}, "structure": {"cell": {"a": 5.147, "b": 3.637, "c": 9.014, "beta": 97.38}, "sites": [["Zr", "2e", 0.2153, 0.25, 0.3453], ["S", "2e", 0.0274, 0.25, 0.8284], ["S", "2e", 0.626, 0.25, 0.8316], ["S", "2e", 0.7375, 0.25, 0.4456]], "relaxed_in": "r²SCAN+rVV10", "starting_structure": "a calculated one from the Materials Project"}, "ground_state": {"method": "r²SCAN+rVV10", "program": "dft", "energy_above_hull_meV_per_atom": 0, "magnetic_order": "none"}, "notes_on_the_results": {"notes": ["The bands are r²SCAN's, corrected by a fit to HSE06's own levels at 63 k-points. Near the edges the fit misses a point that is left out of it by about 8 meV, on average.", "The bands have a gap of 1.97 eV, against a gap of 1.45 eV in r²SCAN with spin–orbit coupling.", "Within 0.3 eV of their top, the valence bands have maxima at a point near k = (0.22, 0, −0.06) (2 valleys), at Γ (one valley, 0.04 eV lower), at a point near k = (0.07, 0, 0.06) (2 valleys, 0.12 eV lower), at a point near k = (0.33, 0, −0.02) (2 valleys, 0.14 eV lower) and further off at other points. Here k is in the reciprocal axes of the conventional cell. Near the valence band's top the fit misses one of HSE06's own levels by 32 meV, so a valley there may be only the fit's, and the holes' masses and coefficients may be well off. Valleys with a barrier of under 15 meV between them count as one.", "The highest power factor is sought among the dopings of 10¹⁷ to 10²¹ per cm³ that give the coefficient the carriers' own sign, and leave the Fermi level within 0.5 eV of the gap. At 900 K it is still rising at one of those limits."]}, "run_times": {"this_property": ["r²SCAN single point, 2 runs (8 atoms): 2 s (60 k-points) and 5 s (210 k-points) on 4 vCPUs (AMD EPYC).", "r²SCAN single point with band energies, 3 runs (8 atoms, 60 k-points): from 3 s (bands at 10 k-points) to 6 s (bands at 125 k-points) on 4 vCPUs (AMD EPYC), summing to 13 s.", "r²SCAN+SOC single point with band energies, 5 runs (8 atoms, 60 k-points): from 18 s (bands at 18 k-points) to 1.8 min (bands at 156 k-points) on 16 vCPUs, summing to 4.1 min.", "Gaussian-process model of a hybrid's correction to the bands, 3 runs: 3 to 4 s each on 4 vCPUs (AMD EPYC), summing to 10 s.", "HSE06+SOC single point with band energies, 2 runs (8 atoms, 40 k-points, light settings): 6.4 min (bands at 20 k-points) and 10 min (bands at 25 k-points) on 16 vCPUs.", "BoltzTraP2, band interpolation and Boltzmann transport (8 atoms, 11 bands, 397 irreducible k-points): 8 s on 4 vCPUs (AMD EPYC).", "BoltzTraP2, band interpolation and search for valleys (8 atoms, 11 bands, 397 irreducible k-points): 6 s on 4 vCPUs (AMD EPYC).", "Together these used 5.6 vCPU-hours."]}}